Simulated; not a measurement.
{"formula": "SnS2", "space_group": "Ibam", "property": "electric field gradients and quadrupole couplings", "method": {"name": "r²SCAN+rVV10", "program": "dft", "known_error": "In our tests on 74 crystals, 83 quadrupole couplings of various elements lay typically 10% from the measured ones, and within 25% four times in five, though small ones can be far off."}, "notes": ["The gradients are for atoms at rest. Vzz is the tensor's principal value of largest size. A coupling is the size of eQVzz/h, for the isotope's tabulated quadrupole moment Q (Stone, IAEA, INDC(NDS)-0833, 2021).", "Spin–orbit coupling is left out, which can move the gradients at and beside Sn. In our tests it moved some heavy elements' by next to nothing, and Bi's in Bi₂Se₃ by over half.", "The remaining notes are on the crystal's structure and ground state.", "The gap in r²SCAN+rVV10 is typically 20 to 30% too narrow, by our tests."], "caution": "Some of these results are doubtful; see the notes after them.", "values": {"sites": {"Sn": {"Vzz_1e21_V_per_m2": -6.69, "asymmetry": 0.82}, "S": {"Vzz_1e21_V_per_m2": -16.5, "asymmetry": 0.48, "Vzz_axis": "at 89° to its shortest bond (to Sn)", "isotope": "33S", "quadrupole_coupling_size_MHz": 27.7, "highest_NQR_line_MHz": 14.4}}}, "structure": {"cell": {"a": 6.323, "b": 8.541, "c": 6.447}, "sites": [["Sn", "4a", 0, 0, 0.25], ["S", "8j", 0.2159, 0.1381, 0]], "relaxed_in": "r²SCAN+rVV10", "starting_structure": "a calculated one from the Open Quantum Materials Database"}, "ground_state": {"method": "r²SCAN+rVV10", "program": "dft", "energy_above_hull_meV_per_atom": 157, "magnetic_order": "none"}, "notes_on_the_results": {"notes": ["By Löwdin's projections, S's p orbital along the axis of Vzz holds 1.81 electrons, and the two across it 1.39 each on average. These counts move charge from anions to cations, so they compare only between sites with like neighbours, and to about 0.03 electron. In our tests such counts followed large changes of a gradient, but not always those of about 10%.", "Where the asymmetry is near 1, Vzz's sign and axis say little.", "The remaining notes are on the crystal's structure and ground state.", "The crystal's relaxation moved far from the starting structure.", "The crystal lies 157 meV per atom above another structure of this formula, a measured one (COD 7038079) in space group P-3m1."]}, "run_times": {"this_property": ["r²SCAN+rVV10 single point with electric field gradients (6 atoms, 192 k-points): 16 s on 4 vCPUs (Intel Xeon).", "r²SCAN+rVV10 single point (6 atoms, 192 k-points): 17 s on 4 vCPUs (Intel Xeon).", "Together these used 2.2 vCPU-minutes."]}}